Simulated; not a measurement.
{"formula": "Sc2S", "space_group": "P4/nmm", "property": "surface energy and work function", "of": {"face": "(0 0 1)", "termination": "S, with Sc at 0.14 Å beneath it as cut"}, "method": {"name": "r²SCAN on a slab", "program": "dft", "known_error": "In our r²SCAN tests on four faces of Fe and Ni, work functions were 0.25 to 1.0 eV too low, and Fe's mean surface energy matched measurement; other magnets' are untested."}, "notes": ["The slab was started in the crystal's magnetic order, and no other was tried at the face.", "The surface stress is rough: in our test on one face of a metal, it went from 0.8 to 1.9 N/m with the mesh and the thickness.", "The cut breaks 15.0 Sc–S (2.56 Å) bonds per nm², for the two new faces together.", "The slab is bare and stoichiometric. A learned potential (PET-OMat) chose its cut and starting positions, from which r²SCAN relaxed it. A reconstruction may have been missed, and no other thickness was tried."], "caution": "The crystal's structure or ground state is in some doubt; see the notes after the results.", "values": {"surface_energy_J_per_m2": 0.57, "work_function_eV": 3.57, "tensile_surface_stress_averaged_over_directions_N_per_m": 1.3, "outer_atoms_move_out_from_slab_middle_A": {"S": 0.01}}, "structure": {"origin_choice": 2, "cell": {"a": 3.65, "c": 9.279}, "sites": [["Sc", "2c", 0.25, 0.25, 0.0963], ["Sc", "2c", 0.25, 0.25, 0.6456], ["S", "2c", 0.25, 0.25, 0.3696]], "relaxed_in": "r²SCAN", "starting_structure": "a calculated one from the Open Quantum Materials Database", "slab": {"atoms": 12, "thickness_A": 18.6, "surface_cell": {"a": 3.65, "b": 3.65, "gamma": 90.0}}}, "ground_state": {"method": "r²SCAN", "program": "dft", "energy_above_hull_meV_per_atom": 21, "magnetic_order": "ferromagnetic"}, "notes_on_the_results": {"notes": ["The remaining notes are on the crystal's structure and ground state.", "Learned potentials relaxed some other structures of this formula and put them higher, and DFT didn't calculate them, so one may still be lower.", "DFT often gives a metal weak moments that the real one lacks, so this one's may not be real."]}, "run_times": {"this_property": ["The learned potential PET-OMat, first guess at the structure, which DFT may not use (6 atoms): 8 s on 4 vCPUs (AMD EPYC).", "The learned potential PET-OMat, screening and relaxations of candidate slabs, 3 runs (at most 96 atoms): from 33 s (1 face) to 2.2 min (14 faces) on 16 vCPUs (AMD EPYC), summing to 3.9 min.", "r²SCAN relaxation in a fixed cell (12 atoms, 100 k-points, spin-polarised, cell with vacuum, 4 steps): 72 s on 4 vCPUs (Intel Xeon 6975P-C).", "r²SCAN relaxation in a fixed cell, 3 runs (spin-polarised, cell with vacuum, 5 steps): from 94 s (18 atoms, 40 k-points) to 6.2 min (36 atoms, 20 k-points) on 16 vCPUs (Intel Xeon), summing to 10 min.", "r²SCAN single point, 2 runs (spin-polarised): 3.5 min (6 atoms, 1,716 k-points) and 3.7 min (12 atoms, 225 k-points, cell with vacuum) on 4 vCPUs.", "r²SCAN single point, 5 runs (spin-polarised): from 20 s (6 atoms, 1,620 k-points) to 5.8 min (36 atoms, 45 k-points, cell with vacuum) on 16 vCPUs, summing to 10 min.", "r²SCAN single point (6 atoms, 1,575 k-points, spin-polarised): 25 s on 4 vCPUs (Intel Xeon 6975P-C).", "Together these used 7.0 vCPU-hours.", "These runs were for 4 cuts of its faces together."]}}